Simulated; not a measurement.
{"formula": "B2AsP", "space_group": "P-4m2", "property": "effective masses", "method": {"name": "r²SCAN without spin–orbit coupling or phonons, as the bare bands' conductivity masses, averaged over each edge's carriers at 300 K", "program": "The DFT code and BoltzTraP2 26.3.1", "known_error": "In our tests against HSE06 with spin–orbit coupling, r²SCAN's mean masses were 8% off for the electrons of 12 semiconductors and 13% off for the holes of nine, which were mostly too light."}, "notes": ["A carrier's mass is the harmonic mean over directions.", "The distance to the next band is the least at one k-point, among the states within 0.1 eV of the edge.", "Spin–orbit coupling splits a degenerate valence top, and can make the holes' density-of-states mass lighter.", "Coordinates of k are in the reciprocal axes of the conventional cell.", "The remaining notes are on the crystal's structure and ground state.", "The gap in r²SCAN is typically 20 to 30% too narrow, by our tests."], "caution": "Some of these results are doubtful; see the notes after them.", "values": {"electron_mass_mₑ": 0.37, "electron_masses_by_direction_mₑ": {"in the ab plane": 0.35, "along c": 0.4}, "electron_density_of_states_mass_mₑ": 1.1, "effective_density_of_conduction_states_at_300_K_per_cm3": 2.9e+19, "conduction_bottom_at": "near k = (0, 0, 0.22)", "distance_to_the_next_conduction_band_eV": 0.2, "hole_mass_mₑ": 0.31, "hole_masses_by_direction_mₑ": {"in the ab plane": 0.31, "along c": 0.3}, "hole_density_of_states_mass_mₑ": 0.7, "effective_density_of_valence_states_at_300_K_per_cm3": 1.5e+19, "valence_top_at": "Γ", "distance_to_the_next_valence_band_eV": 0.0}, "structure": {"cell": {"a": 3.293, "c": 4.661}, "sites": [["B", "2g", 0, 0.5, 0.2624], ["As", "1a", 0, 0, 0], ["P", "1c", 0.5, 0.5, 0.5]], "relaxed_in": "r²SCAN", "starting_structure": "a calculated one from the Alexandria database"}, "ground_state": {"method": "r²SCAN", "program": "dft", "energy_above_hull_meV_per_atom": 29, "magnetic_order": "none"}, "notes_on_the_results": {"notes": ["Two bands meet at the valence top.", "HSE06 puts the conduction bottom at M, so the electrons' masses may differ from these."]}, "run_times": {"this_property": ["r²SCAN single point with band energies, 7 runs (4 atoms, 245 k-points): from 5 s (bands at 240 k-points) to 9 s (bands at 105 k-points) on 4 vCPUs (AMD EPYC), summing to 48 s.", "BoltzTraP2, band interpolation and Boltzmann transport (4 atoms, 6 bands, 624 irreducible k-points): 69 s on 4 vCPUs (AMD EPYC).", "Together these used 7.8 vCPU-minutes."]}}